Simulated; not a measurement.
{"formula": "Rb2YGaBr6", "space_group": "P2_1/c", "property": "effective masses", "method": {"name": "r²SCAN+rVV10 without spin–orbit coupling or phonons, as the bare bands' conductivity masses, averaged over each edge's carriers at 300 K", "program": "The DFT code and BoltzTraP2 26.3.1", "known_error": "In our tests against HSE06 with spin–orbit coupling, r²SCAN's mean masses were 8% off for the electrons of 12 semiconductors and 13% off for the holes of nine, which were mostly too light."}, "notes": ["A carrier's mass is the harmonic mean over directions.", "The distance to the next band is the least at one k-point, among the states within 0.1 eV of the edge.", "Spin–orbit coupling splits a degenerate valence top, and can make the holes' density-of-states mass lighter.", "Coordinates of k are in the reciprocal axes of the conventional cell.", "The remaining notes are on the crystal's structure and ground state.", "The gap of a halide in r²SCAN+rVV10 is typically 25 to 35% too narrow, by our tests."], "values": {"electron_mass_mₑ": 0.96, "electron_masses_by_direction_mₑ": {"along b": 0.59, "at 2° from a": 0.99, "at 2° from the normal to the ab plane": 2.5}, "electron_density_of_states_mass_mₑ": 1.2, "effective_density_of_conduction_states_at_300_K_per_cm3": 3.4e+19, "conduction_bottom_at": "zone-boundary point k = (0.5, 0, 0)", "distance_to_the_next_conduction_band_eV": 0.0, "hole_mass_mₑ": 1.2, "hole_masses_by_direction_mₑ": {"at 9° from the normal to the bc plane": 1.0, "at 9° from c": 1.1, "along b": 1.6}, "hole_density_of_states_mass_mₑ": 1.8, "effective_density_of_valence_states_at_300_K_per_cm3": 6.2e+19, "valence_top_at": "zone-boundary point k = (0, 0.5, 0.5)", "distance_to_the_next_valence_band_eV": 0.0}, "structure": {"cell": {"a": 7.561, "b": 8.279, "c": 13.341, "beta": 123.08}, "sites": [["Rb", "4e", 0.2849, 0.0862, 0.7488], ["Y", "2a", 0, 0, 0], ["Ga", "2d", 0.5, 0, 0.5], ["Br", "4e", 0.1406, 0.0209, 0.2407], ["Br", "4e", 0.2183, 0.7081, 0.0468], ["Br", "4e", 0.3522, 0.1765, 0.0456]], "relaxed_in": "r²SCAN+rVV10", "starting_structure": "a calculated one from the Alexandria database"}, "ground_state": {"method": "r²SCAN+rVV10", "program": "dft", "energy_above_hull_meV_per_atom": 50, "magnetic_order": "none"}, "notes_on_the_results": {"notes": ["Two bands meet at the valence top, to within 5 meV."]}, "run_times": {"this_property": ["r²SCAN+rVV10 single point with band energies, 6 runs (20 atoms, 18 k-points): from 16 s (bands at 25 k-points) to 67 s (bands at 320 k-points) on 16 vCPUs (Intel Xeon), summing to 4.3 min.", "BoltzTraP2, band interpolation and Boltzmann transport (20 atoms, 8 bands, 692 irreducible k-points): 15 s on 4 vCPUs (AMD EPYC).", "Together these used 71 vCPU-minutes."]}}